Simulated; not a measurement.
{"property": "binding energies and charge levels of a defect pair", "host": "bulk 2H-WS₂", "formula": "WS2", "space_group": "P6_3/mmc", "defect": "N on a site of S next to Nb on a site of W", "symbol": "N_S–Nb_W", "method": "The defects' values and the gaps are calculated by DFT, and not measured. The main ones are the hybrid HSE06's, with r²SCAN's beside them where those were obtained. The program is the DFT code, a plane-wave PAW code, at 420 eV, with one mean-value k-point in each supercell. In every functional the cell is held at the measured lattice, and the host's sites and the distances between them are r²SCAN's. At each charge r²SCAN relaxed many starts in the small cell (sites, bonds made or broken, spins and random moves), and the best of those in the main cell. HSE06 then relaxed the best few at the charges that might be stable, with further starts where a carrier might settle on one atom. Charged cells have Kumagai and Oba's correction (Phys. Rev. B 89, 195205), by our own code, with the static permittivity. Band edges are the perfect crystal's in the same functional, a hybrid's from a coarse mesh plus r²SCAN's change to a fine one, and they aren't shifted to the measured gap. As a check of the size, r²SCAN's lowest structures were relaxed again in the large cell. There is no spin–orbit coupling, dispersion term or vibrational energy. Each run's spin is collinear and fixed. Open shells with no net spin were tried only on dangling bonds in a covalent crystal, or where some moments had turned over by themselves. Holes on separate anions were mostly tried only with parallel spins, so their net spin is undecided.", "known_error": "Against 60 measured levels of pairs, most of them in Si and none a deep one in an oxide, this method's HSE06 missed by 0.09 eV on average and by at most 0.42, so close levels or spins may be in the wrong order, and 14 of the 60 came out metastable or at or beyond a band's edge. Against 18 measured binding energies HSE06 missed by 0.21 eV on average and by at most 0.74, nearly always binding too strongly. Other functionals' values weren't checked against measurements. Levels in wide-gap oxides and nitrides are probably less sure, since they move with the share of exact exchange. The large cell moved about 95% of r²SCAN's levels and bindings by 0.09 eV or less, though it tends to move a layered host's further. Searching 61 defects again, with three times the random moves, found a lower state in HSE06 for 5 of them, by 0.2 to 0.5 eV, and at 7 of 183 stable charges.", "definitions": "The two parts are nearest neighbours of their kinds of site, and an interstitial lies beside its partner or on an atom beside it. A binding energy is the separate parts' energy less the pair's, so it's positive where they attract. At a fixed charge the parts share it in the cheapest way that their counted states allow, which may leave a hole (h⁺) or an electron (e⁻) to the crystal. At a given Fermi level each has its own stable charge, and electrons come and go at that level. A neutral defect is the lowest of its neutral state and its charged ones with their carriers given to the crystal, at the band's edge or self-trapped. Each charge has the lowest sites, shape and spin that were found for it, so a level may join states on unlike sites. Levels are thermodynamic. Stable charges, structures and unlabelled values are HSE06's. A level at or just beyond an edge is of a localised state, and may lie inside the real gap, above all where HSE06's is too narrow. Another functional's values are for the same charges, from its own valence band, and may lie outside its own gap. They're left out where no such state was obtained in it, or its lowest isn't counted. A state isn't counted if a carrier has over 30% of its weight spread on the far half of the atoms, so shallow, hydrogen-like levels are missing, and such a donor or acceptor shows as charged across the gap. Nor is one in which the host breaks down at an extreme charge, by joining its anions with more holes than the parts bring or by further atoms leaving their sites, though most that have a milder charge's shape do count, as do most pairs with v_O at +2. Such states weren't searched in full. A state's energy is its cell's less the perfect cell's, with its electrons exchanged at the valence band's top and no reservoir for its atoms. Its nearest atoms are in Å from its middle. An atom's moment is the spin in its share of the cell, which can be a neighbour's dangling bond's. A small v is a vacancy.", "notes_with_values_in_HSE06_unless_they_name_another_method": ["Some of these results are doubtful; see the notes after them."], "band_gap_eV": {"HSE06": 1.51, "r2SCAN": 1.09}, "binding_energies": {"at_fixed_charge": [{"reaction": "N_S(0) + Nb_W(-1) + h⁺ → N_S–Nb_W(0)", "binding_eV": {"HSE06": 0.2}}, {"reaction": "N_S(0) + Nb_W(-1) → N_S–Nb_W(-1)", "binding_eV": {"HSE06": -0.05, "r2SCAN": -0.09, "r2SCAN_in_the_large_cell": -0.09}}, {"reaction": "N_S(-1) + Nb_W(-1) → N_S–Nb_W(-2)", "binding_eV": {"HSE06": -0.62, "r2SCAN": -0.59, "r2SCAN_in_the_large_cell": -0.53}}], "by_fermi_level_in_HSE06": [{"fermi_level": "the valence band's top", "reaction": "N_S(0) + Nb_W(-1) → N_S–Nb_W(0) + e⁻", "binding_eV": {"HSE06": 0.2}}, {"fermi_level": "mid-gap", "reaction": "N_S(-1) + Nb_W(-1) → N_S–Nb_W(-1) + e⁻", "binding_eV": {"HSE06": -0.58}}, {"fermi_level": "the conduction band's bottom", "reaction": "N_S(-1) + Nb_W(-1) → N_S–Nb_W(-2)", "binding_eV": {"HSE06": -0.62}}], "between_neutral_defects_in_HSE06": {"binding_eV": {"HSE06": 0.2}, "with_their_carriers_in_the_crystal": ["Nb_W(-1)"]}, "further_apart_in_r2SCAN": {"charge": -2, "about": "Some pairings beyond nearest neighbours, on the nearest pair's kinds of site, each relaxed once at its spin, with no search. A negative energy means that it's bound more strongly.", "pairings": [{"sites_apart_Å": 3.96, "energy_above_the_nearest_pair_eV": {"r2SCAN": -0.18}}, {"sites_apart_Å": 4.6, "energy_above_the_nearest_pair_eV": {"r2SCAN": -0.48}}, {"sites_apart_Å": 5.06, "energy_above_the_nearest_pair_eV": {"r2SCAN": -0.19}}, {"sites_apart_Å": 5.06, "energy_above_the_nearest_pair_eV": {"r2SCAN": -0.17}}]}}, "stable_charges_in_HSE06": [0, -1, -2], "charge_transition_levels": [{"transition": "(0/-1)", "above_valence_band_eV": {"HSE06": 0.25, "r2SCAN": 0.17, "r2SCAN_in_the_large_cell": 0.15}, "below_conduction_band_in_HSE06_eV": 1.26}, {"transition": "(-1/-2)", "above_valence_band_eV": {"HSE06": 0.79, "r2SCAN": 0.61, "r2SCAN_in_the_large_cell": 0.54}, "below_conduction_band_in_HSE06_eV": 0.72}], "parts_alone": {"N_S": {"stable_charges_in_HSE06": [0, -1], "charge_transition_levels": [{"transition": "(0/-1)", "above_valence_band_eV": {"HSE06": 0.22, "r2SCAN": 0.11, "r2SCAN_in_the_large_cell": 0.11}, "below_conduction_band_in_HSE06_eV": 1.29}]}, "Nb_W": {"stable_charges_in_HSE06": [-1], "charge_transition_levels": []}}, "states": [{"method": "HSE06", "charge": 0, "stable_for_fermi_levels_eV": [0.0, 0.25], "net_spin_μB": 0, "structure": "One N lies 0.60 Å from a 3-fold site of S, with 2 W at 1.98 to 1.99 Å and 1 Nb at 2.02 Å. One Nb lies on a 6-fold site of W, with 1 N at 2.02 Å, 5 S at 2.45 to 2.48 Å and 2 W at 3.02 Å. Those two atoms are 2.02 Å apart.", "energy_eV": {"HSE06": 6351.029}, "of_which_Kumagai_Oba_correction_eV": 0, "nearest_atoms": ["N 0.00 -0.89 0.48", "Nb 0.00 0.89 -0.48", "W 1.49 -1.74 -0.51", "W -1.49 -1.74 -0.51", "S -1.61 1.90 -2.02", "S -1.61 1.88 1.08", "S 1.61 1.91 -2.02", "S 1.61 1.88 1.08", "S 0.00 -0.89 -2.21", "S 1.55 -3.56 1.06", "S -1.55 -3.56 1.06", "S -3.09 -0.84 1.06", "S 3.10 -0.84 1.06", "W -3.18 0.98 -0.47", "W 3.18 0.99 -0.47", "W -1.59 3.70 -0.46", "W 1.59 3.71 -0.46"]}, {"method": "HSE06", "charge": -1, "stable_for_fermi_levels_eV": [0.25, 0.79], "net_spin_μB": 1, "structure": "One N lies 0.59 Å from a 3-fold site of S, with 2 W at 1.99 to 2.00 Å and 1 Nb at 2.04 Å. One Nb lies on a 6-fold site of W, with 1 N at 2.04 Å, 5 S at 2.45 to 2.47 Å and 2 W at 3.02 Å. Those two atoms are 2.04 Å apart. Its largest moments, in μB, are 0.24 on N.", "energy_eV": {"HSE06": 6351.279}, "of_which_Kumagai_Oba_correction_eV": 0.238, "nearest_atoms": ["N 0.00 -0.89 0.50", "Nb 0.00 0.89 -0.50", "W 1.49 -1.74 -0.52", "W -1.50 -1.74 -0.52", "S -1.61 1.90 -2.04", "S 1.61 1.91 -2.04", "S -1.60 1.87 1.08", "S 1.60 1.88 1.08", "S 0.00 -0.89 -2.21", "S 1.55 -3.55 1.06", "S -1.55 -3.55 1.06", "S -3.09 -0.85 1.06", "S 3.09 -0.85 1.06", "W -3.17 0.98 -0.48", "W 3.17 0.98 -0.48", "W -1.59 3.71 -0.47", "W 1.59 3.71 -0.47"]}, {"method": "HSE06", "charge": -2, "stable_for_fermi_levels_eV": [0.79, 1.51], "net_spin_μB": 0, "structure": "One Nb lies on a 6-fold site of W, with 1 N at 2.06 Å, 5 S at 2.44 to 2.45 Å and 2 W at 3.00 Å. One N lies 0.55 Å from a 3-fold site of S, with 2 W at 2.00 Å and 1 Nb at 2.06 Å. Those two atoms are 2.06 Å apart.", "energy_eV": {"HSE06": 6352.067}, "of_which_Kumagai_Oba_correction_eV": 0.767, "nearest_atoms": ["Nb -0.77 -0.44 0.52", "N 0.77 0.44 -0.52", "W 2.23 -0.43 0.53", "W 0.74 2.15 0.53", "S -2.45 0.43 2.06", "S -0.86 -2.34 2.06", "S 0.76 0.44 2.22", "S -2.42 0.43 -1.07", "S -0.84 -2.31 -1.07", "S 3.83 0.42 -1.05", "S 2.28 3.11 -1.05", "S 2.28 -2.26 -1.05", "S -0.82 3.10 -1.04", "W -2.43 2.24 0.50", "W 0.72 -3.22 0.50", "W -2.43 -3.23 0.49", "W -4.01 -0.49 0.49"]}], "search": {"charges_tried": [-4, -3, -2, -1, 0, 1, 2], "r2SCAN_relaxations_in_the_small_cell": 299, "r2SCAN_relaxations_in_the_main_cell": 9, "HSE06_relaxations": 5}, "host_crystal": {"lattice": "measured (Schutte et al., Journal of Solid State Chemistry, 1987, doi:10.1016/0022-4596(87)90057-0), with the atoms relaxed in r²SCAN", "primitive_cell_Å": ["3.1530 0.0000 0.0000", "-1.5765 2.7306 0.0000", "0.0000 0.0000 12.3230"], "atoms_Å": ["W 0.0000 1.8204 3.0808", "W 1.5765 0.9102 9.2423", "S 0.0000 1.8204 7.6779", "S 1.5765 0.9102 4.6451", "S 1.5765 0.9102 1.5164", "S 0.0000 1.8204 10.8066"], "static_permittivity_in_r2SCAN_xx_yy_zz": [13.4, 13.4, 5.8], "supercells": {"small": {"atoms": 72, "nearest_image_Å": 10.9}, "main": {"atoms": 120, "nearest_image_Å": 12.6, "matrix": [[0, -4, 0], [1, 0, 1], [-5, -3, 0]], "k_point": [0.23, 0.27, 0.25]}, "large": {"atoms": 240, "nearest_image_Å": 17.6}}}, "notes_on_the_results": {"notes_with_values_in_HSE06_unless_they_name_another_method": ["Nb_W(0) has a state whose carrier is too diffuse for this cell (35% of it is on the far half of the atoms), which isn't counted. As the cell gives it, it would be stable by up to 0.05 eV, so a level near that band may be missing."]}, "run_times": ["search of many r²SCAN relaxations, four at a time, in the small cell, 11 runs (72 atoms): 679 to 2,407 s each on 16 vCPUs (AMD EPYC).", "r²SCAN relaxation, in the main cell, 16 runs: 48 to 152 s each on 8 vCPUs (AMD EPYC).", "HSE06 band edges, in the primitive cell (6 atoms): 13 s on 32 vCPUs (AMD EPYC).", "r²SCAN band edges, in the primitive cell, 2 runs (6 atoms): 6 to 11 s each on 32 vCPUs (AMD EPYC).", "HSE06 relaxation, in the main cell, 6 runs: 6 to 12 s each on one H100.", "r²SCAN relaxation, in the large cell, 4 runs: 4 to 8 s each on one H100."]}